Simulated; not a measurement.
{"formula": "LiLa2TcO6", "space_group": "P2_1/c", "property": "refractive index and optical absorption", "method": {"name": "r²SCAN by independent particles, moved to HSE06's gap, without excitons, local fields, phonons or spin–orbit coupling", "program": "dft", "known_error": "We have no test on magnets, and in our tests on 54 other crystals with direct gaps over 1.2 eV, it missed the refractive index measured below the gap by 3% on average."}, "notes": ["The onsets share the error of HSE06's gap. In our one test on a magnet of a 4d or 5d metal HSE06's gap was about 2 eV wider than the measured one, and in 44 magnetic insulators of 3d metals it missed by 0.7 eV on average.", "Coordinates of k are in the reciprocal axes of the conventional cell.", "The remaining notes are on the crystal's structure and ground state.", "r²SCAN can choose the wrong magnetic order, or give one to a crystal that really has none."], "caution": "Some of these results are doubtful; see the notes after them.", "structure": {"cell": {"a": 5.582, "b": 5.697, "c": 9.522, "beta": 125.11}, "sites": [["Li", "2a", 0, 0, 0], ["La", "4e", 0.2347, 0.0492, 0.7469], ["Tc", "2d", 0.5, 0, 0.5], ["O", "4e", 0.1668, 0.1992, 0.4541], ["O", "4e", 0.2648, 0.7217, 0.4566], ["O", "4e", 0.3406, 0.0201, 0.2586]], "relaxed_in": "r²SCAN", "starting_structure": "a calculated one from the Alexandria database"}, "values": {"refractive_index_at_long_wavelengths": 2.52, "electronic_permittivity": 6.35, "refractive_index_at_589_nm": 1.03, "refractive_index_at_589_nm_by_polarisation": {"along b": 0.57, "at 55° from c": 0.84, "at 20° from a": 1.67}, "birefringence_at_long_wavelengths": 0.238, "birefringence_at_589_nm": 1.097, "abbe_number": null, "onset_of_direct_absorption_at_1_per_μm_eV": 1.52, "onset_above_band_gap_eV": 0.06, "onset_of_direct_absorption_at_10_per_μm_eV": 1.62, "direct_absorption_at_589_nm_per_μm": 10, "efficiency_of_an_ideal_solar_cell_0.5_μm_thick_by_direct_absorption_percent": 20.0}, "ground_state": {"method": "r²SCAN", "program": "dft", "energy_above_hull_meV_per_atom": 0, "magnetic_order": "ferromagnetic"}, "notes_on_the_results": {"notes": ["Every transition is moved up by 1.28 eV, which makes the least direct gap 1.52 eV, as in HSE06. The band gap in HSE06 is 1.46 eV, and without phonons nothing is absorbed between the two.", "The transition across r²SCAN's least direct gap, at a point near k = (0.5, 0.47, 0), is weak: its Kane energy 2|p|²/m is 0.04 eV, as a mean over polarisations. Several states lie at each end, and the Kane energy is summed over those at one end. No transition at that point up to 3.0 eV higher has a mean Kane energy of 1 eV.", "The polarisations' onsets lie close together: their spread, from where one reaches 1 per μm to where all do, is 0.04 eV.", "Up to 9 eV, the mean ε₂, smoothed by 0.1 eV, has peaks of 9.9 at 1.8 eV, 2.0 at 3.7 eV and 4.2 at 5.3 eV.", "Light of 589 nm lies above the direct gap, so the index there is the real part of a complex one, which we haven't tested and which can change fast with the wavelength. The mean index rises by 0.1655 from 656 to 486 nm, for an Abbe number of 0.3, which doesn't count, since the crystal absorbs at or near those wavelengths.", "The mean indices, the absorption, its onsets and the efficiency are from n and k averaged over the three principal polarisations, whose permittivities are the eigenvalues of the complex tensor. The electronic permittivity is the mean of those eigenvalues in the static limit, and so needn't be the mean index squared. At 589 nm the three polarisations have indices of 0.57, 0.84 and 1.67, and coefficients 4πk/λ of 16, 10 and 3.8 per μm. Where the polarisations differ much, a real film or powder can be far from their mean, depending on its grains' size and orientation. Strong transitions at lower photon energies push at least one polarisation's ε₁ near or below zero there. Local fields and those transitions' lifetimes would move and weaken that resonance, so the values at this wavelength are only rough.", "Sunlight (AM1.5G) offers 30.5 mA/cm² above the band gap of 1.46 eV, of which a film 500 nm thick on a mirror, with no reflection at its front, absorbs 18.9 by direct transitions. With only the radiative loss of a perfect absorber with that gap, a film's efficiency would be 20.0%. That is as uncertain as the absorption near the edge.", "The shift exceeds the gap that it corrects, so the strength of the absorption near the edge is uncertain. Where that absorption is strong, the index is uncertain too, even at long wavelengths. In a magnet one shift for all transitions is crude, and those within an ion's own shell, which colour many such crystals, are missing. r²SCAN misplaces the f levels of La, so the transitions from or to them are unreliable.", "HSE06 can hold up moments and open a false gap in a compound of a 4d or 5d metal that is really a metal, as many ruthenates and molybdates are.", "The remaining notes are on the crystal's structure and ground state.", "Without a U, the gap in r²SCAN of a compound with moments on an open d shell can be several times too narrow."]}, "run_times": {"this_property": ["HSE06 single point with band energies (20 atoms, 36 k-points, bands at 9 k-points, spin-polarised): 2.4 min on 16 vCPUs (Intel Xeon).", "r²SCAN single point with independent-particle optics (20 atoms, 192 k-points, 192 bands, k·p interpolation between the k-points, spin-polarised): 2.4 min on 16 vCPUs (Intel Xeon).", "r²SCAN single point with independent-particle optics (20 atoms, 192 k-points, 1 k-point for the optics, 82 empty bands, spin-polarised): 38 s on 16 vCPUs (AMD EPYC).", "Together these used 86 vCPU-minutes."]}}